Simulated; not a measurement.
{"formula": "(NH4)2Ni(H2P2O7)2·2H2O", "space_group": "P-1", "property": "refractive index and optical absorption", "method": {"name": "r²SCAN+U+rVV10 by independent particles, moved to HSE06's gap, without excitons, local fields, phonons or spin–orbit coupling", "program": "dft", "known_error": "We have no test on magnets, and in our tests on 54 other crystals with direct gaps over 1.2 eV, it missed the refractive index measured below the gap by 3% on average."}, "notes": ["In a magnet one shift for all transitions is crude, and those within an ion's own shell, which colour many such crystals, are missing.", "The onsets share the error of HSE06's gap. In our tests on 44 magnetic insulators of 3d metals, HSE06 missed the measured gap, mostly an edge of absorption, by 0.7 eV on average, and was usually too wide.", "Coordinates of k are in the reciprocal axes of the conventional cell.", "The remaining notes are on the crystal's structure and ground state.", "In our tests on oxides of divalent Mn or Ni, the gap in r²SCAN with a U was mostly too narrow, by up to 1.8 eV.", "r²SCAN+U+rVV10 can choose the wrong magnetic order, or give one to a crystal that really has none."], "caution": "The crystal's structure or ground state is in some doubt; see the notes after the results.", "values": {"refractive_index_at_long_wavelengths": 1.55, "electronic_permittivity": 2.41, "refractive_index_at_589_nm": 1.56, "refractive_index_at_589_nm_by_polarisation": {"at 40° from a": 1.54, "at 45° from b": 1.56, "at 19° from c": 1.59}, "birefringence_at_long_wavelengths": 0.044, "birefringence_at_589_nm": 0.045, "abbe_number": 81, "onset_of_direct_absorption_at_1_per_μm_eV": 6.88, "onset_above_band_gap_eV": 0.69, "onset_of_direct_absorption_at_10_per_μm_eV": 7.76, "direct_absorption_at_589_nm_per_μm": 0, "efficiency_of_an_ideal_solar_cell_0.5_μm_thick_by_direct_absorption_percent": 0.0}, "structure": {"cell": {"a": 6.944, "b": 7.146, "c": 7.697, "alpha": 80.06, "beta": 68.91, "gamma": 87.64}, "sites": [["N", "2i", 0.4232, 0.7896, 0.1945], ["H", "2i", 0.1035, 0.2058, 0.6652], ["H", "2i", 0.123, 0.3402, 0.8029], ["H", "2i", 0.2493, 0.4756, 0.0424], ["H", "2i", 0.3215, 0.8921, 0.173], ["H", "2i", 0.3675, 0.6584, 0.1956], ["H", "2i", 0.4389, 0.79, 0.3225], ["H", "2i", 0.4031, 0.2165, 0.4385], ["H", "2i", 0.4348, 0.1827, 0.9114], ["Ni", "1a", 0, 0, 0], ["P", "2i", 0.1445, 0.2325, 0.2719], ["P", "2i", 0.2709, 0.7157, 0.7355], ["O", "2i", 0.0439, 0.2335, 0.7941], ["O", "2i", 0.097, 0.7301, 0.6403], ["O", "2i", 0.1829, 0.1096, 0.1215], ["O", "2i", 0.2078, 0.1528, 0.436], ["O", "2i", 0.2473, 0.5189, 0.8514], ["O", "2i", 0.2554, 0.4298, 0.176], ["O", "2i", 0.2616, 0.8786, 0.8372], ["O", "2i", 0.4659, 0.7321, 0.5506]], "relaxed_in": "r²SCAN+U+rVV10 (U = 2.4 eV on Ni)", "starting_structure": "a measured one from the Crystallography Open Database"}, "ground_state": {"method": "r²SCAN+U+rVV10", "program": "dft", "energy_above_hull_meV_per_atom": 0, "magnetic_order": "ferromagnetic", "kind_of_order_is_decided_in_this_method": false}, "notes_on_the_results": {"notes": ["Every transition is moved up by 1.15 eV, which makes the least direct gap 6.21 eV, as in HSE06. That is also its band gap, to within 0.02 eV.", "The transition across r²SCAN+U+rVV10's least direct gap, at the zone-boundary point k = (0.5, 0, 0.5), is forbidden or nearly so: its Kane energy 2|p|²/m is under 0.01 eV. No transition at that point up to 3.0 eV higher has a mean Kane energy of 1 eV.", "Direct absorption that is under 1 per μm, but can still matter in a thick piece, begins at the least direct gap of 6.21 eV.", "Some polarisation reaches 1 per μm at 6.71 eV, and at 7.23 eV all of them do, a spread of 0.52 eV. The first polarisation lies at 35° from c and the last at 6° from a, 79° apart. In between, the strongest absorption falls back to 1.2 per μm, at 7.05 eV.", "Up to 13 eV, the mean ε₂, smoothed by 0.1 eV, has peaks of 0.37 at 7.8 eV and 2.5 at 11.9 eV.", "The remaining notes are on the crystal's structure and ground state.", "Its volume ends 6% smaller than in the measured structure from which it began. The calculation leaves out thermal and zero-point expansion.", "The magnetic order is undecided, since the lowest states are too close to rank with confidence.", "The gap depends on the order: in r²SCAN+U+rVV10 and on the same k-points, another state, with opposed spins and no net moment, has a gap that is 0.06 eV wider."]}, "run_times": {"this_property": ["HSE06 single point with band energies (39 atoms, 18 k-points, bands at 6 k-points, spin-polarised): 41 s on 16 vCPUs (AMD EPYC).", "r²SCAN+U+rVV10 single point with independent-particle optics (39 atoms, 120 k-points, 60-point k-mesh for the optics, 176 bands, k·p interpolation between the k-points, spin-polarised): 91 s on 16 vCPUs (AMD EPYC).", "r²SCAN+U+rVV10 single point with independent-particle optics (39 atoms, 120 k-points, 1 k-point for the optics, 67 empty bands, spin-polarised): 2.3 min on 16 vCPUs (AMD EPYC).", "Together these used 72 vCPU-minutes."]}}